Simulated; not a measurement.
{"formula": "Ba2AgZn4Al3", "space_group": "P-4m2", "property": "relaxed structure and formation energy", "method": {"name": "r²SCAN", "program": "dft", "known_error": "On alloys and other crystals with few anions or none in our tests, it missed measured formation enthalpies by 0.05 eV per atom and volumes by 1.5% on average. Its competing phases and elements may have used any of our builds. Put on one zero, their energies agreed within 0.13 meV per atom in nine of ten, but about one magnetic run in fifty ended in another state."}, "notes": ["A learned potential took the relaxation's first steps, and DFT finished it. No distortion of lower symmetry was looked for, except any that an order of spins or orbitals brings, so the crystal may be unstable against one.", "The hull is built from a list of measured and predicted phases of these elements, in the same method. Most of those were relaxed by a learned potential and then loosely by DFT, which in a few left the potential's cell as it was.", "In our tests the cohesive energies of 22 transition metals missed by 0.4 eV per atom on average, and a compound carries its elements' errors in proportion.", "The states at the Fermi level are averaged over about 0.1 eV.", "A label such as Zn1 counts that element's sites, in the structure's order.", "The formation energy is relative to bcc Ba, fcc Ag, hcp Zn and fcc Al.", "Our list of phases has no other structure of this formula, so none was compared."], "values": {"formation_energy_eV_per_atom": -0.227, "energy_above_hull_meV_per_atom": 59, "cohesive_energy_eV_per_atom": 2.59, "band_gap_eV": 0.0, "states_at_fermi_level_per_eV_per_atom": 0.4, "unenhanced_sommerfeld_coefficient_mJ_per_K2_per_mol_of_atoms": 0.95, "density_g_per_cm3": 5.29, "volume_Å3_per_atom": 22.74, "magnetic_order": "none", "dimensions_of_bonding": 3, "is_polar": false, "nearest_neighbours_Å": {"Zn–Al": 2.66, "Ag–Zn": 2.67, "Ba–Al": 3.52}, "neighbours": {"Ba": "6 Al (4 at 3.52 and 2 at 3.55 Å), 8 Zn at 3.52 Å and 2 Ag at 3.55 Å", "Ag": "4 Zn at 2.67 Å, 4 Al at 3.25 Å and 4 Ba at 3.55 Å", "Zn1 and Zn2": "4 Al at 2.66 Å, 4 Zn at 3.25 Å and 4 Ba at 3.52 Å", "Zn3": "2 Ag at 2.67 Å, 3 Al (2 at 2.67 and 1 at 2.69 Å) and 4 Ba at 3.52 Å", "Al1": "4 Zn at 2.67 Å, 4 Ag at 3.25 Å and 4 Ba at 3.55 Å [distorted cuboctahedron]", "Al2": "5 Zn (4 at 2.66 and 1 at 2.69 Å) and 4 Ba at 3.52 Å"}, "lowest_mixture_of_other_formulas": [{"formula": "Ba2Zn9Al", "space_group": "C2", "share_of_atoms": 0.493, "formation_energy_eV_per_atom": -0.272, "structure_is_from": "our own calculations"}, {"formula": "Ba2Ag5Al5", "space_group": "Amm2", "share_of_atoms": 0.24, "formation_energy_eV_per_atom": -0.306, "structure_is_from": "the Materials Project"}, {"formula": "BaZnAl3", "space_group": "I4mm", "share_of_atoms": 0.152, "formation_energy_eV_per_atom": -0.29, "structure_is_by_analogy": true}, {"formula": "Ba7Al10", "space_group": "R-3m", "share_of_atoms": 0.115, "formation_energy_eV_per_atom": -0.299, "structure_is_from": "the Materials Project"}], "energy_above_that_mixture_meV_per_atom": 59}, "structure": {"cell": {"a": 4.598, "c": 10.76}, "sites": [["Ba", "2g", 0, 0.5, 0.2517], ["Ag", "1a", 0, 0, 0], ["Zn", "1c", 0.5, 0.5, 0.5], ["Zn", "1d", 0, 0, 0.5], ["Zn", "2g", 0, 0.5, 0.8739], ["Al", "1b", 0.5, 0.5, 0], ["Al", "2g", 0, 0.5, 0.6236]], "relaxed_in": "r²SCAN", "before_relaxation": {"source": "a calculated one from the Alexandria database", "space_group": "P-4m2", "cell": {"a": 4.691, "c": 10.566}, "sites": [["Ba", "2g", 0, 0.5, 0.2531], ["Ag", "1a", 0, 0, 0], ["Zn", "1c", 0.5, 0.5, 0.5], ["Zn", "1d", 0, 0, 0.5], ["Zn", "2g", 0, 0.5, 0.8744], ["Al", "1b", 0.5, 0.5, 0], ["Al", "2g", 0, 0.5, 0.6229]]}}, "notes_on_the_results": {"notes": ["No lower state came from starting with parallel spins."]}, "run_times": {"relaxation_and_ground_state": ["The learned potential PET-MAD, first guess at the structure, which DFT may not use (10 atoms): 15 s on 4 vCPUs (Intel Xeon).", "r²SCAN single point, 5 runs (10 atoms): from 12 s (144 k-points, light settings) to 23 s (384 k-points) on 4 vCPUs (AMD EPYC), summing to 95 s.", "r²SCAN relaxation (10 atoms, 192 k-points, 5 steps): 12 s on 16 vCPUs (AMD EPYC).", "r²SCAN single point with band energies (10 atoms, 196 k-points, bands at 121 k-points): 11 s on 16 vCPUs (AMD EPYC).", "Together these used 13 vCPU-minutes."]}}